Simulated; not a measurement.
{"material": "amorphous SiO₂/largely crystalline HfO₂ with an oxide layer of 75% Sn and 25% Ag", "family": "dipole layers between amorphous silica and largely crystalline hafnia", "design": {"dopant": "Sn", "codopant": "Ag", "share": 25}, "added_cations_1e14_per_cm2": {"Ag": 1.81, "Sn": 5.44}, "method": "Learned potentials made this structure. NEP89 quenched the two films, and PET-MAD relaxed them, and then, with every mass set to 25 u, melted the middle of the stack at 5000 K, held it at 3200 K for 4.5 ps, cooled it to 1400 K in 9 ps and then to 100 K, and relaxed it. r²SCAN at 500 eV (PAW, Γ point, dipole correction) then relaxed it for up to 12 steps, towards 0.12 eV/Å. Atoms tagged 0 stayed where the potentials put them, and those tagged 2 moved as one body. The undoped stacks' and crystalline oxides' values were calculated beforehand in the DFT code, with the same PAW files. A threshold shift is the vacuum step of a blank, which is the same stack with a layer of HfO₂, less this stack's.", "check_against_measurements": "This method missed its check: for six elements, differences between mean shifts were 0.32 V off, where 0.25 was allowed and predicting no change gives 0.44. That supports a large change's direction, and not its size. The other quantities are unchecked. No measured shift was compared for Ag. No measured shift was compared for Sn.", "limits": "There is no silicon channel, gate metal or fixed charge, and the layer was put at the interface by hand. The potentials have no explicit long-range electrostatics. PET-MAD's energies favour large dipoles more than r²SCAN's do, so it probably exaggerates differences between layers. The slab's free faces can set its gap. The melt's height is fixed by an assumed volume for each oxide, which the added thickness mostly repeats.", "note": "This is one small glass. Its step scatters from glass to glass by 0.6 to 1.2 V, depending on the layer, so only the mean of many is a prediction. A state's shares are as the DFT code divides it among the atoms, and another division would give other shares.", "zero_of_the_shifts": "The blank only adds HfO₂ to HfO₂, which should shift nothing, yet its vacuum step lies 0.26 ± 0.05 V from that of the stack with no layer, for an unknown cause. So the zero of these shifts is unsure by about that much, and those from the blank were mostly more negative than the measured ones. This layer's mean shift is negative from the blank and positive from the stack with no layer, so the calculation doesn't show which way it moves a threshold.", "threshold_shift_of_all_cells_V": {"mean": -0.268, "standard_error": 0.071, "cells": 116, "mean_from_the_stack_with_no_layer": 0.018}, "r2SCAN": {"vacuum_step_hafnia_less_silica_eV": -1.451, "slab_gap_eV": 2.042, "highest_filled_state_shares": {"O": 0.4, "Si": 0.02, "Hf": 0.01, "Ag": 0.57, "Sn": 0.0}, "lowest_empty_state_shares": {"O": 0.56, "Si": 0.03, "Hf": 0.06, "Ag": 0.01, "Sn": 0.34}, "threshold_shift_V": -0.157, "largest_force_left_eV_per_angstrom": 0.078, "dopants": {"Ag": {"effective_coordination_number": 3.69, "oxygen_bond_angstrom": 2.319, "share_of_its_oxygens_on_Si": 0.86, "share_of_its_oxygens_on_Hf": 0.14}, "Sn": {"effective_coordination_number": 5.07, "oxygen_bond_angstrom": 2.01, "share_of_its_oxygens_on_Si": 0.38, "share_of_its_oxygens_on_Hf": 0.65}}, "Si_O_Si_bridges": 42, "oxygens_on_one_Si": 12, "O_O_bonds": 0}, "structure_from_the_learned_potentials": {"cell_angstrom": [10.5, 10.5, 29.0], "elements": "O O O Si O Si O Si O O O Si Si O Si O Si O O Si O O O Si Si O O O Si Si O Si O Si O Si O Si O Si O O Si O Si O O O O Si O O O O O O O O O O Si O Si O Si O O O O O Si O Hf Hf O Hf O O O O O O Hf O Hf Hf O Hf O Hf O O O O O Hf Hf Hf O O Hf O Hf O O O O Hf Hf O O O Hf O O O Hf O O Hf O O O Hf O O O O O O Hf O Hf O O O Hf O O Hf O O Hf O O O Ag O O O Sn Sn O O Ag Sn O Sn Sn Sn O O O O O", "tags": "111010011010001111101001000000111001010101100100101101010011110010001110222112122122121111221112111212121121212122121122212221212111212212121221111111111111111111111", "positions_angstrom": [[2.704, 5.862, 10.144], [9.218, 0.355, 12.13], [4.748, 0.286, 9.972], [3.048, 6.274, 8.589], [5.931, 5.987, 9.988], [3.704, 4.766, 6.124], [3.866, 1.414, 7.634], [5.591, 9.692, 10.871], [2.645, 10.368, 12.991], [5.513, 8.206, 5.509], [4.047, 3.648, 13.707], [8.765, 9.824, 6.442], [5.03, 0.634, 8.451], [2.208, 0.648, 5.685], [2.807, 9.293, 11.73], [8.663, 8.243, 12.192], [5.666, 7.32, 9.119], [0.444, 9.117, 12.759], [8.433, 1.581, 9.963], [8.962, 6.721, 6.633], [4.416, 9.026, 11.72], [8.94, 5.704, 7.912], [10.147, 10.12, 5.597], [5.073, 4.696, 13.008], [7.987, 1.631, 8.428], [7.657, 6.452, 5.662], [0.04, 3.918, 9.07], [5.44, 9.821, 7.559], [5.764, 9.775, 5.952], [8.961, 4.293, 8.709], [3.033, 1.957, 15.44], [8.44, 6.908, 13.14], [0.635, 1.273, 9.216], [3.611, 1.467, 6.034], [2.461, 5.691, 5.521], [3.643, 3.518, 15.299], [8.666, 0.412, 7.631], [8.998, 1.839, 11.446], [1.766, 6.825, 7.767], [0.916, 10.184, 9.321], [6.324, 6.992, 7.706], [8.035, 4.405, 10.037], [2.719, 6.19, 11.779], [6.371, 1.542, 8.501], [6.106, 6.777, 6.101], [2.343, 7.754, 11.985], [8.414, 3.063, 7.779], [5.112, 5.533, 5.698], [2.191, 9.842, 10.307], [1.471, 6.856, 6.158], [6.27, 8.596, 9.88], [10.193, 9.415, 10.148], [4.819, 0.511, 5.357], [4.236, 5.937, 12.386], [8.879, 8.308, 7.038], [5.881, 4.086, 11.683], [3.632, 4.993, 7.744], [3.628, 3.132, 5.711], [6.725, 10.315, 11.758], [10.37, 2.646, 11.304], [9.742, 9.35, 11.735], [7.567, 6.025, 12.086], [1.202, 9.896, 6.104], [1.726, 8.403, 5.624], [6.925, 5.144, 10.946], [1.096, 9.805, 7.708], [4.09, 7.516, 8.787], [7.354, 10.024, 5.625], [7.952, 2.457, 12.499], [2.281, 2.964, 10.356], [0.789, 2.74, 9.935], [10.402, 6.494, 5.891], [4.036, 9.506, 23.209], [9.293, 9.501, 23.221], [5.183, 0.753, 23.643], [2.62, 9.428, 19.516], [6.785, 0.712, 19.973], [0.257, 2.501, 21.824], [2.009, 8.928, 17.612], [5.509, 6.005, 21.824], [5.179, 4.256, 23.638], [3.969, 4.48, 19.185], [4.032, 6.003, 23.208], [8.039, 2.502, 21.638], [9.198, 10.485, 16.49], [1.374, 0.753, 22.106], [6.73, 4.252, 19.919], [0.383, 7.676, 17.316], [1.732, 5.296, 12.655], [7.962, 5.897, 19.37], [0.26, 9.503, 21.826], [8.034, 6.005, 21.637], [3.93, 7.516, 18.801], [9.394, 0.822, 19.821], [1.533, 4.292, 19.998], [1.369, 7.752, 22.102], [0.285, 4.531, 18.145], [8.272, 2.343, 19.53], [9.244, 4.104, 19.388], [2.743, 0.758, 23.582], [0.799, 2.395, 15.877], [10.436, 7.748, 23.636], [2.824, 6.105, 19.514], [5.179, 7.754, 23.64], [7.346, 7.745, 19.868], [8.036, 0.259, 14.963], [7.997, 0.754, 23.6], [4.028, 8.631, 16.993], [4.034, 2.503, 23.211], [9.703, 1.817, 17.054], [2.782, 6.0, 21.62], [7.486, 10.102, 17.738], [1.37, 4.251, 22.104], [2.788, 9.514, 21.621], [9.545, 6.386, 18.252], [5.514, 9.506, 21.829], [2.706, 2.636, 19.427], [0.622, 0.397, 15.378], [2.739, 4.254, 23.577], [9.291, 2.499, 23.221], [0.254, 6.0, 21.821], [0.453, 3.197, 14.127], [7.994, 7.754, 23.594], [6.624, 4.254, 22.12], [10.436, 4.25, 23.639], [4.875, 3.896, 16.274], [2.786, 2.501, 21.62], [1.92, 0.776, 19.897], [2.74, 7.755, 23.572], [1.232, 7.086, 15.382], [1.084, 9.048, 14.59], [1.561, 2.902, 17.827], [9.288, 5.999, 23.22], [9.958, 8.696, 15.791], [7.993, 4.252, 23.594], [8.043, 9.511, 21.638], [8.348, 9.625, 19.53], [10.44, 0.75, 23.641], [4.39, 9.893, 18.74], [6.628, 0.754, 22.124], [5.358, 1.312, 13.771], [5.513, 2.504, 21.83], [6.624, 7.754, 22.121], [4.45, 2.119, 18.554], [3.064, 9.152, 15.208], [6.859, 5.462, 17.551], [4.342, 3.381, 10.101], [9.732, 6.116, 13.582], [5.002, 10.381, 16.342], [1.596, 6.053, 17.943], [6.5, 6.143, 15.647], [3.928, 0.338, 14.592], [1.553, 7.767, 20.054], [5.009, 7.228, 16.129], [2.025, 2.588, 12.613], [5.571, 3.88, 18.162], [6.961, 2.4, 17.904], [0.771, 5.225, 14.458], [5.794, 0.68, 18.074], [7.198, 0.844, 13.354], [7.594, 7.306, 14.499], [10.338, 4.452, 16.256], [2.327, 4.373, 15.584], [9.825, 9.162, 18.275], [6.169, 4.98, 14.136]]}, "structure_after_r2SCAN": {"cell_angstrom": [10.5, 10.5, 29.0], "elements": "O O O Si O Si O Si O O O Si Si O Si O Si O O Si O O O Si Si O O O Si Si O Si O Si O Si O Si O Si O O Si O Si O O O O Si O O O O O O O O O O Si O Si O Si O O O O O Si O Hf Hf O Hf O O O O O O Hf O Hf Hf O Hf O Hf O O O O O Hf Hf Hf O O Hf O Hf O O O O Hf Hf O O O Hf O O O Hf O O Hf O O O Hf O O O O O O Hf O Hf O O O Hf O O Hf O O Hf O O O Ag O O O Sn Sn O O Ag Sn O Sn Sn Sn O O O O O", "tags": "111010011010001111101001000000111001010101100100101101010011110010001110222112122122121111221112111212121121212122121122212221212111212212121221111111111111111111111", "positions_angstrom": [[2.685, 5.852, 10.12], [9.229, 0.355, 12.098], [4.716, 0.252, 9.953], [3.048, 6.274, 8.589], [5.863, 5.892, 9.906], [3.704, 4.766, 6.124], [3.866, 1.414, 7.634], [5.553, 9.668, 10.862], [2.505, 10.378, 12.893], [5.513, 8.206, 5.509], [3.965, 3.594, 13.583], [8.765, 9.824, 6.442], [5.03, 0.634, 8.451], [2.208, 0.648, 5.685], [2.748, 9.262, 11.686], [8.56, 8.258, 12.078], [5.653, 7.279, 9.114], [0.387, 9.014, 12.601], [8.435, 1.588, 9.958], [8.962, 6.721, 6.633], [4.374, 9.075, 11.762], [8.94, 5.704, 7.912], [10.147, 10.12, 5.597], [5.033, 4.613, 12.921], [7.987, 1.631, 8.428], [7.657, 6.452, 5.662], [0.04, 3.918, 9.07], [5.44, 9.821, 7.559], [5.764, 9.775, 5.952], [8.961, 4.293, 8.709], [2.917, 1.894, 15.296], [8.357, 6.916, 13.005], [0.638, 1.27, 9.21], [3.611, 1.467, 6.034], [2.461, 5.691, 5.521], [3.502, 3.46, 15.15], [8.666, 0.412, 7.631], [9.014, 1.844, 11.436], [1.766, 6.825, 7.767], [0.879, 10.178, 9.294], [6.324, 6.992, 7.706], [8.036, 4.396, 10.035], [2.705, 6.15, 11.746], [6.371, 1.542, 8.501], [6.106, 6.777, 6.101], [2.356, 7.715, 11.992], [8.414, 3.063, 7.779], [5.112, 5.533, 5.698], [2.148, 9.768, 10.254], [1.471, 6.856, 6.158], [6.232, 8.53, 9.925], [10.116, 9.426, 10.057], [4.819, 0.511, 5.357], [4.223, 5.888, 12.34], [8.879, 8.308, 7.038], [5.845, 4.003, 11.608], [3.632, 4.993, 7.744], [3.628, 3.132, 5.711], [6.726, 10.316, 11.684], [10.378, 2.653, 11.281], [9.664, 9.346, 11.635], [7.411, 6.055, 12.006], [1.202, 9.896, 6.104], [1.726, 8.403, 5.624], [6.864, 5.092, 10.887], [1.096, 9.805, 7.708], [4.09, 7.516, 8.787], [7.354, 10.024, 5.625], [7.956, 2.476, 12.474], [2.29, 2.979, 10.302], [0.793, 2.74, 9.915], [10.402, 6.494, 5.891], [3.884, 9.444, 22.979], [9.141, 9.439, 22.991], [5.03, 0.691, 23.413], [2.463, 9.372, 19.277], [6.637, 0.651, 19.752], [0.104, 2.439, 21.594], [1.882, 8.868, 17.376], [5.356, 5.943, 21.594], [5.027, 4.194, 23.408], [3.818, 4.409, 19.002], [3.88, 5.941, 22.978], [7.886, 2.439, 21.408], [9.104, 10.432, 16.325], [1.222, 0.691, 21.876], [6.574, 4.182, 19.712], [0.247, 7.608, 17.123], [1.696, 5.24, 12.568], [7.819, 5.832, 19.164], [0.107, 9.441, 21.596], [7.882, 5.943, 21.407], [3.777, 7.44, 18.578], [9.24, 0.75, 19.626], [1.372, 4.231, 19.777], [1.216, 7.69, 21.872], [0.118, 4.467, 17.934], [8.14, 2.271, 19.29], [9.083, 4.042, 19.19], [2.59, 0.696, 23.352], [0.663, 2.335, 15.676], [10.284, 7.686, 23.406], [2.664, 6.039, 19.287], [5.026, 7.692, 23.41], [7.188, 7.684, 19.655], [7.897, 0.215, 14.842], [7.845, 0.692, 23.37], [3.919, 8.547, 16.788], [3.881, 2.441, 22.981], [9.557, 1.79, 16.883], [2.629, 5.938, 21.39], [7.362, 10.054, 17.54], [1.218, 4.189, 21.874], [2.635, 9.452, 21.391], [9.398, 6.333, 18.068], [5.362, 9.444, 21.599], [2.543, 2.574, 19.203], [0.507, 0.34, 15.219], [2.587, 4.192, 23.347], [9.138, 2.437, 22.991], [0.102, 5.938, 21.591], [0.299, 3.153, 13.954], [7.841, 7.692, 23.364], [6.472, 4.192, 21.89], [10.283, 4.188, 23.409], [4.718, 3.852, 16.127], [2.634, 2.439, 21.39], [1.771, 0.713, 19.668], [2.587, 7.693, 23.342], [1.11, 7.023, 15.207], [1.009, 8.985, 14.432], [1.411, 2.848, 17.614], [9.136, 5.937, 22.99], [9.853, 8.65, 15.603], [7.84, 4.19, 23.364], [7.89, 9.449, 21.408], [8.204, 9.548, 19.314], [10.288, 0.688, 23.411], [4.258, 9.807, 18.527], [6.476, 0.692, 21.894], [5.235, 1.283, 13.593], [5.361, 2.441, 21.6], [6.471, 7.692, 21.891], [4.292, 2.043, 18.357], [2.992, 9.074, 15.01], [6.731, 5.387, 17.376], [4.338, 3.322, 9.989], [9.666, 6.104, 13.347], [4.899, 10.313, 16.148], [1.441, 5.974, 17.729], [6.445, 6.096, 15.489], [3.827, 0.298, 14.439], [1.397, 7.707, 19.819], [4.931, 7.16, 15.933], [2.007, 2.455, 12.552], [5.423, 3.806, 17.985], [6.801, 2.336, 17.681], [0.639, 5.172, 14.286], [5.651, 0.615, 17.873], [7.103, 0.892, 13.259], [7.55, 7.279, 14.394], [10.167, 4.448, 16.052], [2.174, 4.293, 15.415], [9.705, 9.105, 18.089], [6.14, 4.856, 14.05]]}, "run_times": ["melt and quench of 2 cells with the learned potential PET-MAD, 64 runs (165 atoms): 2,189 to 5,012 s each on 4 vCPUs (AMD EPYC, Intel Xeon).", "r²SCAN relaxation, 127 runs (165 atoms): 136 to 1,533 s each on 16 vCPUs (AMD EPYC, Intel Xeon).", "HSE06 single point, 4 runs (165 atoms): 758 to 1,166 s each on 16 vCPUs (Intel Xeon)."]}